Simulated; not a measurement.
{"series": "on bare TiN(100): MF₆ dissociates at its bond to F", "what_changes": "the central atom M", "about": "These values are gathered from the members' own records, and the series may have further members that aren't given here. A pair of members is compared in the methods that have both. The methods disagree on it if two put it in opposite orders, each by more than any stated margin, and it's otherwise too close to tell if one is within that margin. Signs are counted likewise. A percentage is null where the mean size is within the margin. Agreement between methods doesn't show that they're right.", "quantities": [{"quantity": "the barrier from the lowest earlier minimum on the surface to the saddle, in eV", "methods_and_checks": ["Plane-wave PAW DFT on slabs in the DFT code, with no zero-point terms. A learned potential proposed the structures, r²SCAN+rVV10 converged them, and any other method is a single point on those. This sort of step missed our check against measurements. Against 10 barriers from the gas to the dissociation of H₂, CH₄ and NH₃ on elemental metals, derived from experiments, r²SCAN+rVV10 was off by 0.34 eV on average (55% of their mean size), and too low in 9. Of 24 differences over 0.3 eV between those cases, r²SCAN+rVV10 had the right sign in 24, and was off by 0.26 eV (35%) on average. Most of the references are for a rigid face, where ours relaxes. That of H₂ on Ru is on the way in from the gas, where ours is a later saddle. No precursor was checked. RPBE has no dispersion term, so can put a state that dispersion binds, as it does a large adsorbed molecule, far too high. The methods' agreement is therefore also counted without it."], "members": [{"member": "Mo", "note": "Its own record lists a doubt. The program warned of one of its states in rev-vdW-DF2 and RPBE.", "r²SCAN+rVV10": 0.71, "rev-vdW-DF2": 0.36, "RPBE": 0.83}, {"member": "W", "note": "Its own record lists a doubt. The program warned of one of its states in rev-vdW-DF2 and RPBE.", "r²SCAN+rVV10": 0.54, "rev-vdW-DF2": 0.58, "RPBE": 0.47}], "agreement": {"margin": 0.03, "all methods but RPBE": {"on_each_member's_sign": {"agree": 2, "disagree": 0}, "on_each_pair's_order": {"agree": 0, "disagree": 1}}, "all methods": {"on_each_member's_sign": {"agree": 2, "disagree": 0}, "on_each_pair's_order": {"agree": 0, "disagree": 1}}, "rev-vdW-DF2 against r²SCAN+rVV10": {"on_each_member's_sign": {"agree": 2, "disagree": 0}, "on_each_pair's_order": {"agree": 0, "disagree": 1}, "mean_difference": -0.155, "mean_absolute_difference_as_percent_of_the_mean_size": 31.2, "mean_absolute_difference_in_changes_between_members_as_percent_of_their_mean_size": 229.4}, "RPBE against r²SCAN+rVV10": {"on_each_member's_sign": {"agree": 2, "disagree": 0}, "on_each_pair's_order": {"agree": 1, "disagree": 0}, "mean_difference": 0.025, "mean_absolute_difference_as_percent_of_the_mean_size": 15.2, "mean_absolute_difference_in_changes_between_members_as_percent_of_their_mean_size": 111.8}}}, {"quantity": "the largest rise on the whole way from the reactants to the products, any desorption included, in eV", "methods_and_checks": ["Plane-wave PAW DFT on slabs in the DFT code, with no zero-point terms. A learned potential proposed the structures, r²SCAN+rVV10 converged them, and any other method is a single point on those. This sort of step missed our check against measurements. Against 10 barriers from the gas to the dissociation of H₂, CH₄ and NH₃ on elemental metals, derived from experiments, r²SCAN+rVV10 was off by 0.34 eV on average (55% of their mean size), and too low in 9. Of 24 differences over 0.3 eV between those cases, r²SCAN+rVV10 had the right sign in 24, and was off by 0.26 eV (35%) on average. Most of the references are for a rigid face, where ours relaxes. That of H₂ on Ru is on the way in from the gas, where ours is a later saddle. No precursor was checked. RPBE has no dispersion term, so can put a state that dispersion binds, as it does a large adsorbed molecule, far too high. The methods' agreement is therefore also counted without it."], "members": [{"member": "Mo", "note": "Its own record lists a doubt. The program warned of one of its states in rev-vdW-DF2 and RPBE.", "r²SCAN+rVV10": 0.71, "rev-vdW-DF2": 0.36, "RPBE": 0.83}, {"member": "W", "note": "Its own record lists a doubt. The program warned of one of its states in rev-vdW-DF2 and RPBE.", "r²SCAN+rVV10": 0.54, "rev-vdW-DF2": 0.58, "RPBE": 0.47}], "agreement": {"margin": 0.03, "all methods but RPBE": {"on_each_member's_sign": {"agree": 2, "disagree": 0}, "on_each_pair's_order": {"agree": 0, "disagree": 1}}, "all methods": {"on_each_member's_sign": {"agree": 2, "disagree": 0}, "on_each_pair's_order": {"agree": 0, "disagree": 1}}, "rev-vdW-DF2 against r²SCAN+rVV10": {"on_each_member's_sign": {"agree": 2, "disagree": 0}, "on_each_pair's_order": {"agree": 0, "disagree": 1}, "mean_difference": -0.155, "mean_absolute_difference_as_percent_of_the_mean_size": 31.2, "mean_absolute_difference_in_changes_between_members_as_percent_of_their_mean_size": 229.4}, "RPBE against r²SCAN+rVV10": {"on_each_member's_sign": {"agree": 2, "disagree": 0}, "on_each_pair's_order": {"agree": 1, "disagree": 0}, "mean_difference": 0.025, "mean_absolute_difference_as_percent_of_the_mean_size": 15.2, "mean_absolute_difference_in_changes_between_members_as_percent_of_their_mean_size": 111.8}}}, {"quantity": "the saddle's energy from the gas, in eV", "methods_and_checks": ["Plane-wave PAW DFT on slabs in the DFT code, with no zero-point terms. A learned potential proposed the structures, r²SCAN+rVV10 converged them, and any other method is a single point on those. This sort of step missed our check against measurements. Against 10 barriers from the gas to the dissociation of H₂, CH₄ and NH₃ on elemental metals, derived from experiments, r²SCAN+rVV10 was off by 0.34 eV on average (55% of their mean size), and too low in 9. Of 24 differences over 0.3 eV between those cases, r²SCAN+rVV10 had the right sign in 24, and was off by 0.26 eV (35%) on average. Most of the references are for a rigid face, where ours relaxes. That of H₂ on Ru is on the way in from the gas, where ours is a later saddle. No precursor was checked. RPBE has no dispersion term, so can put a state that dispersion binds, as it does a large adsorbed molecule, far too high. The methods' agreement is therefore also counted without it."], "members": [{"member": "Mo", "note": "Its own record lists a doubt. The program warned of one of its states in rev-vdW-DF2 and RPBE.", "r²SCAN+rVV10": -4.56, "rev-vdW-DF2": -3.61, "RPBE": -2.13}, {"member": "W", "note": "Its own record lists a doubt. The program warned of one of its states in rev-vdW-DF2 and RPBE.", "r²SCAN+rVV10": -3.12, "rev-vdW-DF2": -2.36, "RPBE": -0.86}], "agreement": {"margin": 0.03, "all methods but RPBE": {"on_each_member's_sign": {"agree": 2, "disagree": 0}, "on_each_pair's_order": {"agree": 1, "disagree": 0}}, "all methods": {"on_each_member's_sign": {"agree": 2, "disagree": 0}, "on_each_pair's_order": {"agree": 1, "disagree": 0}}, "rev-vdW-DF2 against r²SCAN+rVV10": {"on_each_member's_sign": {"agree": 2, "disagree": 0}, "on_each_pair's_order": {"agree": 1, "disagree": 0}, "mean_difference": 0.855, "mean_absolute_difference_as_percent_of_the_mean_size": 22.3, "mean_absolute_difference_in_changes_between_members_as_percent_of_their_mean_size": 13.2}, "RPBE against r²SCAN+rVV10": {"on_each_member's_sign": {"agree": 2, "disagree": 0}, "on_each_pair's_order": {"agree": 1, "disagree": 0}, "mean_difference": 2.34, "mean_absolute_difference_as_percent_of_the_mean_size": 61.1, "mean_absolute_difference_in_changes_between_members_as_percent_of_their_mean_size": 11.8}}}, {"quantity": "the adsorption energy, in eV", "methods_and_checks": ["Plane-wave PAW DFT on slabs in the DFT code, with no zero-point terms. A learned potential proposed the structures, r²SCAN+rVV10 converged them, and any other method is a single point on those. This sort of step missed our check against measurements. Against 10 barriers from the gas to the dissociation of H₂, CH₄ and NH₃ on elemental metals, derived from experiments, r²SCAN+rVV10 was off by 0.34 eV on average (55% of their mean size), and too low in 9. Of 24 differences over 0.3 eV between those cases, r²SCAN+rVV10 had the right sign in 24, and was off by 0.26 eV (35%) on average. Most of the references are for a rigid face, where ours relaxes. That of H₂ on Ru is on the way in from the gas, where ours is a later saddle. No precursor was checked. RPBE has no dispersion term, so can put a state that dispersion binds, as it does a large adsorbed molecule, far too high. The methods' agreement is therefore also counted without it."], "members": [{"member": "Mo", "note": "Its own record lists a doubt. The program warned of one of its states in rev-vdW-DF2 and RPBE.", "r²SCAN+rVV10": -5.27, "rev-vdW-DF2": -3.97, "RPBE": -2.96}, {"member": "W", "note": "Its own record lists a doubt. The program warned of one of its states in rev-vdW-DF2 and RPBE.", "r²SCAN+rVV10": -3.66, "rev-vdW-DF2": -2.94, "RPBE": -1.33}], "agreement": {"margin": 0.03, "all methods but RPBE": {"on_each_member's_sign": {"agree": 2, "disagree": 0}, "on_each_pair's_order": {"agree": 1, "disagree": 0}}, "all methods": {"on_each_member's_sign": {"agree": 2, "disagree": 0}, "on_each_pair's_order": {"agree": 1, "disagree": 0}}, "rev-vdW-DF2 against r²SCAN+rVV10": {"on_each_member's_sign": {"agree": 2, "disagree": 0}, "on_each_pair's_order": {"agree": 1, "disagree": 0}, "mean_difference": 1.01, "mean_absolute_difference_as_percent_of_the_mean_size": 22.6, "mean_absolute_difference_in_changes_between_members_as_percent_of_their_mean_size": 36.0}, "RPBE against r²SCAN+rVV10": {"on_each_member's_sign": {"agree": 2, "disagree": 0}, "on_each_pair's_order": {"agree": 1, "disagree": 0}, "mean_difference": 2.32, "mean_absolute_difference_as_percent_of_the_mean_size": 52.0, "mean_absolute_difference_in_changes_between_members_as_percent_of_their_mean_size": 1.2}}}, {"quantity": "the reaction energy, in eV", "methods_and_checks": ["Plane-wave PAW DFT on slabs in the DFT code, with no zero-point terms. A learned potential proposed the structures, r²SCAN+rVV10 converged them, and any other method is a single point on those. This sort of step missed our check against measurements. Against 10 barriers from the gas to the dissociation of H₂, CH₄ and NH₃ on elemental metals, derived from experiments, r²SCAN+rVV10 was off by 0.34 eV on average (55% of their mean size), and too low in 9. Of 24 differences over 0.3 eV between those cases, r²SCAN+rVV10 had the right sign in 24, and was off by 0.26 eV (35%) on average. Most of the references are for a rigid face, where ours relaxes. That of H₂ on Ru is on the way in from the gas, where ours is a later saddle. No precursor was checked. RPBE has no dispersion term, so can put a state that dispersion binds, as it does a large adsorbed molecule, far too high. The methods' agreement is therefore also counted without it."], "members": [{"member": "Mo", "note": "Its own record lists a doubt. The program warned of one of its states in rev-vdW-DF2 and RPBE.", "r²SCAN+rVV10": -7.08, "rev-vdW-DF2": -5.75, "RPBE": -4.5}, {"member": "W", "note": "Its own record lists a doubt. On a finer k-mesh, r²SCAN+rVV10 gives -4.97 eV. The program warned of one of its states in rev-vdW-DF2 and RPBE.", "r²SCAN+rVV10": -4.99, "rev-vdW-DF2": -4.08, "RPBE": -2.7}], "agreement": {"margin": 0.03, "all methods but RPBE": {"on_each_member's_sign": {"agree": 2, "disagree": 0}, "on_each_pair's_order": {"agree": 1, "disagree": 0}}, "all methods": {"on_each_member's_sign": {"agree": 2, "disagree": 0}, "on_each_pair's_order": {"agree": 1, "disagree": 0}}, "rev-vdW-DF2 against r²SCAN+rVV10": {"on_each_member's_sign": {"agree": 2, "disagree": 0}, "on_each_pair's_order": {"agree": 1, "disagree": 0}, "mean_difference": 1.12, "mean_absolute_difference_as_percent_of_the_mean_size": 18.6, "mean_absolute_difference_in_changes_between_members_as_percent_of_their_mean_size": 20.1}, "RPBE against r²SCAN+rVV10": {"on_each_member's_sign": {"agree": 2, "disagree": 0}, "on_each_pair's_order": {"agree": 1, "disagree": 0}, "mean_difference": 2.44, "mean_absolute_difference_as_percent_of_the_mean_size": 40.3, "mean_absolute_difference_in_changes_between_members_as_percent_of_their_mean_size": 13.9}}}]}